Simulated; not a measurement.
{"formula": "Sc6Sb3As2Te", "space_group": "C2/m", "property": "Bader charges", "method": {"name": "r²SCAN, with Bader's analysis of the density", "program": "our DFT code", "known_error": "In our tests on over 100 crystals, our DFT code's and VASP's mean charges of an element differed by 0.01 e in the median, and by about 0.3 e at most, in perchlorates, where our DFT code's match a calculation with all the electrons."}, "notes": ["A Bader charge is not an oxidation state: in a salt it's usually smaller, and in an alloy it also counts how the atoms share the space.", "Our own script averages the atoms' charges, and gives any maximum of the density on a bond between two like atoms of a non-metal or metalloid to those atoms.", "Electrons between the atoms, as in an electride, count as an atom's unless the density has a maximum there.", "The values leave out spin–orbit coupling."], "structure": {"cell": {"a": 17.722, "b": 4.051, "c": 8.155, "beta": 103.49}, "sites": [["Sc", "4i", 0.1725, 0, 0.0729], ["Sc", "4i", 0.1725, 0, 0.6018], ["Sc", "4i", 0.4915, 0, 0.2388], ["Sb", "2a", 0, 0, 0], ["Sb", "4i", 0.3378, 0, 0.6677], ["As", "4i", 0.3318, 0, 0.1654], ["Te", "2c", 0, 0, 0.5]], "relaxed_in": "r²SCAN", "starting_structure": "a calculated one from the Alexandria database"}, "values": {"mean_charges_e": {"Sc": 1.61, "Sb": -1.58, "As": -1.79, "Te": -1.34}, "mean_basin_volumes_Å3": {"Sc": 11.9, "Sb": 37.3, "As": 32.5, "Te": 36.3}}, "ground_state": {"method": "r²SCAN", "program": "our DFT code", "energy_above_hull_meV_per_atom": 37, "magnetic_order": "none"}, "run_times": {"this_property": ["Our DFT code, r²SCAN single point with Bader charges (12 atoms, 288 k-points): 18 s on 16 vCPUs (AMD EPYC)."]}}